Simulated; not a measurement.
{"series": "BCl3* → BCl2* + Cl* on Mo(321)", "what_changes": "the layer that covers the face", "about": "These values are gathered from the members' own records, and the series may have further members that aren't given here. A pair of members is compared in the methods that have both. The methods disagree on it if two put it in opposite orders, each by more than any stated margin, and it's otherwise too close to tell if one is within that margin. Signs are counted likewise. A percentage is null where the mean size is within the margin. Agreement between methods doesn't show that they're right.", "quantities": [{"quantity": "the top above the free molecule, in eV", "methods_and_checks": ["Plane-wave PAW DFT. rev-vdW-DF2 made the structures and vibrations, from starts that learned potentials proposed, and r²SCAN+rVV10, optB88-vdW and RPBE are single points on those structures. optB88-vdW is close kin to rev-vdW-DF2, so their agreement shows little. RPBE has no dispersion, so it binds large fragments too weakly, to the slab and to each other. A star marks what is adsorbed. Energies are electronic, with no zero-point energy unless they say so. PET-MAD ran with D3 dispersion. A covered cell keeps its whole layer, and no barrier to getting through that is counted. Against 15 barriers of small molecules on Ru, Rh, Ir and NiAl, derived from measurements (three are those of functionals that match molecular beams, one of them RPBE), the mean absolute error was 0.41 eV (46% of the mean size) in rev-vdW-DF2, 0.50 (55%) in r²SCAN+rVV10, 0.35 (39%) in optB88-vdW and 0.16 (18%) in RPBE. On average rev-vdW-DF2 put the 7 from the gas 0.56 eV (77%) too low, the 5 splittings on the surface 0.29 eV (31%) too low and the 3 recombinations 0.28 eV (22%) too high. In rev-vdW-DF2, 29 differences between them of over 0.2 eV (0.87 on average) were 58% off, and 86% had the right sign. So rev-vdW-DF2 missed our pass mark (0.2 eV and 25%, with differences under 50% off and 85% right in sign). RPBE met it. Trends between faces are barely tested. No measured case had a halogen, a precursor or a large ligand, or was on Mo or a silicide. That check is of clean faces. Among spectators only two values were checked, water's binding among O on Ru and CO's barrier to burning among O on Rh (with 0.44 of a layer, against the measured 0.5), and the mean absolute error was 0.18 eV (20% of the mean size) in rev-vdW-DF2, 0.33 (37%) in r²SCAN+rVV10, 0.18 (21%) in optB88-vdW and 0.27 (30%) in RPBE. These are too few for a pass."], "members": [{"member": "none", "rev-vdW-DF2": -2.33, "r²SCAN+rVV10": -2.64, "optB88-vdW": -2.3, "RPBE": -1.26}, {"member": "B*, 26 in the cell, or 23.4 a nm²", "note": "Its own record lists doubts. ", "rev-vdW-DF2": -0.92, "r²SCAN+rVV10": -0.99, "optB88-vdW": -0.78, "RPBE": 0.26}], "agreement": {"margin": 0.05, "all methods but RPBE": {"on_each_member's_sign": {"agree": 2, "disagree": 0}, "on_each_pair's_order": {"agree": 1, "disagree": 0}}, "all methods": {"on_each_member's_sign": {"agree": 1, "disagree": 1}, "on_each_pair's_order": {"agree": 1, "disagree": 0}}, "r²SCAN+rVV10 against rev-vdW-DF2": {"on_each_member's_sign": {"agree": 2, "disagree": 0}, "on_each_pair's_order": {"agree": 1, "disagree": 0}, "mean_difference": -0.19, "mean_absolute_difference_as_percent_of_the_mean_size": 11.7, "mean_absolute_difference_in_changes_between_members_as_percent_of_their_mean_size": 17.0}, "optB88-vdW against rev-vdW-DF2": {"on_each_member's_sign": {"agree": 2, "disagree": 0}, "on_each_pair's_order": {"agree": 1, "disagree": 0}, "mean_difference": 0.085, "mean_absolute_difference_as_percent_of_the_mean_size": 5.2, "mean_absolute_difference_in_changes_between_members_as_percent_of_their_mean_size": 7.8}, "RPBE against rev-vdW-DF2": {"on_each_member's_sign": {"agree": 1, "disagree": 1}, "on_each_pair's_order": {"agree": 1, "disagree": 0}, "mean_difference": 1.12, "mean_absolute_difference_as_percent_of_the_mean_size": 69.2, "mean_absolute_difference_in_changes_between_members_as_percent_of_their_mean_size": 7.8}}}]}